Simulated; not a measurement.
{"formula": "Pb2O3", "space_group": "R-3", "property": "phonon spectrum", "method": {"name": "harmonic phonons by finite displacements in r²SCAN+rVV10", "program": "The DFT code for the forces and phonopy 4.13 for the interpolation, with our own scripts for the force constants and sums", "known_error": "In our tests of r²SCAN on insulators without moments, the highest optical frequency at Γ, without any longitudinal shift, was typically 1.3% from the measured one (91 crystals) and the entropy at 298 K 1.2% (62), with nine in ten within about 6 and 4%, but one soft polar mode was 30% too low."}, "notes": ["The force constants are from frozen waves at 4 distinct wavevectors, on a superlattice that is at least 11 Å across.", "The LO–TO splitting is from Born charges and ε∞ found by perturbation theory with r²SCAN.", "The sums over the modes are given whether or not the crystal survives to each temperature, and leave out anharmonicity and thermal expansion.", "An instability between the calculated wavevectors could be missed, as could a weak one to a uniform strain.", "The Debye temperature is that of a Debye spectrum with the same mean frequency, and can lie far from the usual one, which rests on the sound waves.", "The dispersion's lines are in the reciprocal axes of the conventional cell, and run from Γ up to the wave that doubles the primitive cell. A point with * is interpolated, which is least sure for the lowest branches, and can make a real mode imaginary. At ζ = 0 the longitudinal modes have their shift for that direction.", "Wavevectors q are in the reciprocal axes of the conventional cell.", "The vibrations are calculated without spin–orbit coupling, which can shift them with such heavy atoms.", "The remaining notes are on the crystal's structure and ground state.", "The gap in r²SCAN+rVV10 is typically 20 to 30% too narrow, by our tests."], "caution": "Some of these results are doubtful; see the notes after them.", "structure": {"cell": {"a": 5.712, "c": 17.947}, "sites": [["Pb", "6c", 0, 0, 0.1242], ["Pb", "6c", 0, 0, 0.3381], ["O", "18f", 0.0082, 0.3648, 0.9338]], "relaxed_in": "r²SCAN+rVV10", "starting_structure": "a calculated one from the Open Quantum Materials Database"}, "values": {"has_imaginary_modes": false, "highest_frequency_cm-1": 550, "optical_frequencies_at_gamma_cm-1": [78, 87, 87, 92, 97, 108, 108, 145, 145, 201, 201, 218, 218, 233, 247, 361, 361, 370, 370, 415, 415, 416, 437, 482, 482, 495, 549], "frequencies_at_zone_boundary_cm-1": {"q = (0, 0, 3/2)": [35, 35, 35, 70, 70, 80, 95, 106, 119, 119, 142, 142, 201, 201, 215, 215, 216, 270, 355, 355, 358, 358, 405, 405, 439, 493, 493, 493, 538, 547], "q = (1/2, 0, 1/2)": [37, 47, 54, 63, 71, 80, 89, 92, 98, 121, 155, 155, 187, 198, 205, 226, 232, 267, 332, 342, 388, 400, 417, 424, 433, 438, 510, 518, 522, 540], "q = (0, 1/2, 1)": [39, 57, 61, 63, 68, 75, 83, 90, 98, 118, 142, 143, 196, 205, 215, 221, 237, 276, 345, 356, 368, 399, 420, 423, 445, 455, 467, 524, 524, 543]}, "dispersion_cm-1": {"(ζ, 0, 0)": {"ζ = 0": [0, 0, 0, 78, 87, 87, 92, 97, 108, 111, 145, 145, 201, 201, 218, 233, 247, 250, 361, 361, 370, 391, 415, 416, 437, 482, 482, 495, 537, 549], "ζ = 3/4*": [23, 34, 59, 70, 75, 82, 86, 93, 106, 115, 147, 152, 192, 202, 213, 227, 233, 256, 339, 355, 382, 403, 405, 416, 437, 455, 484, 507, 537, 545], "ζ = 3/2": [39, 57, 61, 63, 68, 75, 83, 90, 98, 118, 142, 143, 196, 205, 215, 221, 237, 276, 345, 356, 368, 399, 420, 423, 445, 455, 467, 524, 524, 543]}, "(ζ, ζ, 0)": {"ζ = 0": [0, 0, 0, 78, 87, 87, 92, 97, 108, 111, 145, 145, 201, 201, 218, 233, 247, 250, 361, 361, 370, 391, 415, 416, 437, 482, 482, 495, 537, 549], "ζ = 1/3*": [44, 51, 62, 65, 66, 76, 79, 87, 91, 138, 145, 146, 195, 200, 207, 223, 232, 278, 323, 362, 380, 399, 406, 414, 450, 455, 481, 524, 530, 536], "ζ = 1/2": [39, 57, 61, 63, 68, 75, 83, 90, 98, 118, 142, 143, 196, 205, 215, 221, 237, 276, 345, 356, 368, 399, 420, 423, 445, 455, 467, 524, 524, 543]}, "(0, 0, ζ)": {"ζ = 0": [0, 0, 0, 78, 87, 87, 92, 108, 108, 122, 145, 145, 201, 201, 218, 218, 233, 257, 361, 361, 370, 370, 415, 415, 437, 482, 482, 495, 530, 549], "ζ = 3/4*": [22, 23, 23, 78, 78, 83, 92, 113, 114, 114, 144, 144, 201, 201, 217, 217, 224, 265, 356, 356, 368, 368, 407, 407, 438, 489, 489, 494, 533, 549], "ζ = 3/2": [35, 35, 35, 70, 70, 80, 95, 106, 119, 119, 142, 142, 201, 201, 215, 215, 216, 270, 355, 355, 358, 358, 405, 405, 439, 493, 493, 493, 538, 547]}}, "density_of_states": {"bin_width_cm-1": 40, "percent_of_modes": [4, 15, 13, 8, 4, 12, 3, 0, 5, 7, 10, 5, 5, 7]}, "mean_frequency_cm-1": 255, "mean_frequency_by_element_cm-1": {"Pb": 109, "O": 352}, "debye_temperature_of_the_mean_frequency_K": 489, "widest_gap_cm-1": 42, "branch_groups": [{"branches": 12, "range_cm-1": [0, 157], "kinetic_energy_percent": {"Pb": 85, "O": 15}}, {"branches": 6, "range_cm-1": [187, 279], "kinetic_energy_percent": {"O": 76, "Pb": 24}}, {"branches": 12, "range_cm-1": [321, 550], "kinetic_energy_percent": {"O": 97}}], "zero_point_energy_meV_per_atom": 47.4, "vibrational_free_energy_meV_per_atom": {"50 K": 47, "100 K": 43, "200 K": 26, "298 K": 1, "600 K": -117, "1000 K": -331}, "vibrational_entropy_J_per_K_mol_atoms": {"50 K": 4.3, "100 K": 10.5, "200 K": 21.0, "298 K": 28.9, "600 K": 44.9, "1000 K": 57.3}, "isochoric_heat_capacity_J_per_K_mol_atoms": {"50 K": 6.5, "100 K": 11.8, "200 K": 18.3, "298 K": 21.3, "600 K": 23.9, "1000 K": 24.6}, "isochoric_specific_heat_at_298_K_J_per_g_K": 0.23, "mean_on_site_force_constant_N_per_m": {"Pb": 220, "O": 134}, "rms_displacement_along_one_axis_at_298_K_Å": {"Pb": 0.097, "O": 0.118}, "rms_displacement_along_one_axis_at_0_K_Å": {"Pb": 0.033, "O": 0.063}, "rms_displacement_by_axis_at_298_K_Å": {"Pb": {"c": 0.112, "perpendicular to c": 0.088}, "O": {"c": 0.139, "perpendicular to c": 0.105}}}, "measured": ["Measured on Pb2O3 (P21/c): heat capacity 107.6 J/(mol K) (298 K).", "Measured on Pb2O3 (P21/c): heat capacity 107.7 J/(mol K) (298.15 K).", "Measured on Pb2O3 (monoclinic, P21/c): standard entropy 152 J/(mol K) (298 K)."], "ground_state": {"method": "r²SCAN+rVV10", "program": "dft", "energy_above_hull_meV_per_atom": 38, "magnetic_order": "none"}, "notes_on_the_results": {"notes": ["The optical frequencies at Γ are without the shift of the longitudinal modes, which takes none above the highest.", "The zone's boundary is listed only where a wave doubles the cell. The softest mode there has 86% of its kinetic energy on Pb and 14% on O, and moves the atoms mostly along c. O moves furthest.", "The displacements are rough, since they rest on long waves that slide layers, chains or molecules past one another.", "The remaining notes are on the crystal's structure and ground state.", "The crystal lies 38 meV per atom above another structure of this formula, one from the Materials Project in space group P2_1/c."]}, "run_times": {"this_property": ["r²SCAN+rVV10 single point (10 atoms, 200 k-points): 13 s on 4 vCPUs (AMD EPYC).", "r²SCAN+rVV10 single point, 47 runs: from 9 s (10 atoms, 200 k-points) to 25 s (20 atoms, 100 k-points) on 16 vCPUs (AMD EPYC), summing to 13 min.", "r²SCAN DFPT permittivity and Born charges with their ground state (10 atoms, 98 k-points, further k-points of its own for the field's response): 18 s on 16 vCPUs (AMD EPYC).", "phonopy, phonon spectrum and thermal properties from given force constants (10 atoms): 4 s on 4 vCPUs (AMD EPYC).", "phonopy, phonon density of states from given force constants (10 atoms): 2 s on 4 vCPUs (AMD EPYC).", "phonopy, phonon dispersion from given force constants (10 atoms): 2 s on 4 vCPUs (AMD EPYC).", "Together these used 3.6 vCPU-hours."]}}